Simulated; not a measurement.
{"material": "amorphous SiO₂/largely crystalline HfO₂ with an oxide layer of 50% Lu and 50% V", "family": "dipole layers between amorphous silica and largely crystalline hafnia", "design": {"dopant": "V", "codopant": "Lu", "share": 50}, "added_cations_1e14_per_cm2": {"Lu": 3.63, "V": 3.63}, "method": "Learned potentials made this structure. NEP89 quenched the two films, and PET-MAD relaxed them, and then, with every mass set to 25 u, melted the middle of the stack at 5000 K, held it at 3200 K for 4.5 ps, cooled it to 1400 K in 9 ps and then to 100 K, and relaxed it. r²SCAN at 500 eV (PAW, Γ point, dipole correction) then relaxed it for up to 12 steps, towards 0.12 eV/Å. Atoms tagged 0 stayed where the potentials put them, and those tagged 2 moved as one body. The undoped stacks' and crystalline oxides' values were calculated beforehand in the DFT code, with the same PAW files. A threshold shift is the vacuum step of a blank, which is the same stack with a layer of HfO₂, less this stack's.", "check_against_measurements": "This method missed its check: for six elements, differences between mean shifts were 0.32 V off, where 0.25 was allowed and predicting no change gives 0.44. That supports a large change's direction, and not its size. The other quantities are unchecked. No measured shift was compared for Lu. No measured shift was compared for V.", "limits": "There is no silicon channel, gate metal or fixed charge, and the layer was put at the interface by hand. The potentials have no explicit long-range electrostatics. PET-MAD's energies favour large dipoles more than r²SCAN's do, so it probably exaggerates differences between layers. The slab's free faces can set its gap. The melt's height is fixed by an assumed volume for each oxide, which the added thickness mostly repeats.", "note": "This is one small glass. Its step scatters from glass to glass by 0.6 to 1.2 V, depending on the layer, so only the mean of many is a prediction. A state's shares are as the DFT code divides it among the atoms, and another division would give other shares.", "zero_of_the_shifts": "The blank only adds HfO₂ to HfO₂, which should shift nothing, yet its vacuum step lies 0.26 ± 0.05 V from that of the stack with no layer, for an unknown cause. So the zero of these shifts is unsure by about that much, and those from the blank were mostly more negative than the measured ones. This layer's mean shift is negative from the blank and positive from the stack with no layer, so the calculation doesn't show which way it moves a threshold.", "threshold_shift_of_all_cells_V": {"mean": -0.132, "standard_error": 0.076, "cells": 128, "mean_from_the_stack_with_no_layer": 0.132}, "r2SCAN": {"vacuum_step_hafnia_less_silica_eV": -1.522, "slab_gap_eV": 2.357, "highest_filled_state_shares": {"O": 0.94, "Si": 0.02, "Hf": 0.01, "Lu": 0.03, "V": 0.0}, "lowest_empty_state_shares": {"O": 0.26, "Si": 0.0, "Hf": 0.04, "Lu": 0.01, "V": 0.69}, "threshold_shift_V": -0.333, "largest_force_left_eV_per_angstrom": 0.09, "dopants": {"Lu": {"effective_coordination_number": 5.09, "oxygen_bond_angstrom": 2.193, "share_of_its_oxygens_on_Si": 0.17, "share_of_its_oxygens_on_Hf": 0.61}, "V": {"effective_coordination_number": 3.86, "oxygen_bond_angstrom": 1.725, "share_of_its_oxygens_on_Si": 0.06, "share_of_its_oxygens_on_Hf": 0.71}}, "Si_O_Si_bridges": 44, "oxygens_on_one_Si": 8, "O_O_bonds": 0}, "structure_from_the_learned_potentials": {"cell_angstrom": [10.5, 10.5, 30.0], "elements": "O O O O O O O O O O Si O O Si O Si O Si Si Si O O Si O Si Si O O O O O O O O O Si Si Si Si O O O O Si Si Si Si O O O O O O Si O Si Si Si O Si Si O O O Si O O O O O O O Hf O O Hf O O O Hf Hf O Hf O Hf Hf Hf Hf O Hf O O Hf O O O Hf Hf Hf O O O O O O O O O O O O Hf Hf O Hf Hf O O O Hf O O Hf O O O O O Hf O O O O O O Hf O O Hf O O O O Hf O O Lu O O O V O Lu O O V V O O O Lu O O O O V Lu O", "tags": "000000101001100110010111001110000001011111110011010100101011101010111111111211222211112211212122112222211112221211221211111121212122122122112222111111111111111111111111", "positions_angstrom": [[5.554, 1.892, 6.444], [6.562, 4.452, 5.936], [10.26, 9.547, 7.881], [0.335, 1.472, 9.0], [4.855, 10.169, 7.809], [3.696, 0.195, 5.468], [9.129, 2.072, 11.281], [0.95, 10.071, 5.555], [1.15, 8.903, 12.882], [6.982, 8.707, 7.909], [5.445, 3.518, 6.738], [1.243, 4.189, 13.887], [4.337, 0.84, 11.952], [2.313, 3.588, 6.372], [0.058, 5.784, 8.147], [3.784, 6.621, 9.775], [9.851, 8.856, 14.878], [0.138, 5.9, 6.532], [1.889, 1.726, 8.604], [1.91, 5.451, 14.577], [4.656, 7.613, 8.714], [2.162, 6.917, 9.604], [0.124, 7.969, 13.786], [8.015, 3.707, 9.738], [2.177, 0.62, 5.928], [10.296, 10.442, 9.21], [8.894, 4.823, 11.925], [3.175, 3.302, 11.9], [7.087, 3.001, 12.362], [8.821, 9.131, 5.851], [3.919, 3.954, 6.28], [5.776, 3.847, 8.328], [0.394, 7.495, 6.183], [2.238, 0.575, 7.536], [6.264, 9.827, 5.668], [5.501, 10.174, 11.713], [7.304, 8.705, 6.296], [3.083, 1.744, 12.491], [0.804, 5.945, 9.61], [9.475, 7.237, 12.935], [8.779, 10.48, 9.766], [6.199, 5.244, 10.478], [4.536, 6.96, 11.206], [2.768, 3.772, 10.386], [7.601, 5.665, 6.378], [6.919, 4.729, 9.132], [8.541, 0.549, 11.263], [1.05, 6.795, 14.355], [7.612, 5.646, 8.001], [3.721, 4.948, 9.725], [9.173, 5.46, 5.932], [9.613, 10.301, 12.248], [2.057, 3.175, 7.919], [10.387, 9.056, 6.339], [0.799, 9.789, 10.328], [5.102, 0.3, 6.324], [6.021, 6.354, 11.681], [5.566, 8.991, 8.674], [1.284, 4.505, 10.262], [0.71, 10.128, 11.918], [8.271, 3.447, 11.321], [7.103, 7.134, 5.841], [5.271, 9.072, 12.844], [1.957, 2.213, 5.506], [8.98, 6.432, 11.651], [1.336, 4.87, 6.022], [5.53, 9.549, 10.193], [7.492, 7.085, 11.394], [5.873, 6.03, 13.27], [10.115, 6.624, 10.495], [2.802, 2.16, 9.867], [7.012, 0.373, 11.708], [2.9, 6.77, 17.322], [8.464, 0.15, 16.857], [9.781, 4.94, 19.689], [1.338, 7.389, 23.0], [8.336, 2.882, 18.464], [4.837, 2.054, 20.823], [8.337, 6.023, 24.476], [10.088, 4.724, 24.104], [4.84, 2.14, 23.003], [4.84, 6.02, 24.472], [9.777, 10.076, 20.475], [10.092, 8.7, 19.195], [0.834, 2.34, 14.523], [6.712, 1.948, 19.937], [6.586, 9.973, 24.102], [6.59, 4.727, 24.103], [4.289, 0.439, 16.129], [5.39, 5.619, 19.972], [6.586, 8.5, 22.71], [10.471, 3.305, 16.047], [1.337, 2.138, 23.004], [8.434, 2.317, 20.968], [1.336, 8.829, 24.525], [8.336, 0.771, 24.479], [3.016, 8.466, 20.304], [10.223, 6.881, 19.965], [10.086, 9.974, 24.103], [3.089, 3.25, 22.718], [10.088, 3.25, 22.716], [8.335, 8.83, 24.522], [4.841, 3.58, 24.529], [1.567, 0.991, 12.213], [1.405, 7.307, 20.905], [0.713, 3.149, 18.468], [10.164, 1.048, 19.355], [4.834, 0.771, 24.475], [10.088, 8.5, 22.713], [3.088, 8.501, 22.713], [4.933, 7.414, 20.867], [8.337, 7.388, 22.997], [0.236, 4.742, 17.464], [1.753, 9.996, 20.521], [4.837, 7.388, 22.998], [3.089, 4.724, 24.105], [4.517, 9.891, 20.445], [1.338, 6.019, 24.473], [7.698, 10.447, 20.12], [6.482, 8.917, 20.403], [2.828, 8.534, 18.349], [2.997, 8.158, 15.793], [10.19, 3.004, 20.185], [6.724, 6.198, 18.686], [8.339, 3.581, 24.529], [6.001, 8.618, 18.472], [10.085, 5.971, 22.517], [8.261, 7.772, 20.84], [8.338, 2.138, 23.004], [5.074, 6.466, 16.38], [1.337, 3.578, 24.532], [3.08, 0.722, 22.518], [7.975, 7.695, 16.805], [3.088, 5.973, 22.518], [10.083, 0.722, 22.519], [3.069, 1.067, 20.388], [4.837, 8.828, 24.526], [6.585, 0.722, 22.518], [8.051, 9.498, 15.471], [6.065, 8.7, 15.676], [1.335, 0.77, 24.477], [6.589, 5.972, 22.515], [6.59, 3.251, 22.715], [3.086, 9.976, 24.103], [3.48, 5.686, 14.288], [2.842, 1.943, 14.068], [4.588, 7.717, 14.299], [5.853, 1.546, 18.158], [3.828, 5.827, 18.872], [8.806, 5.249, 17.219], [6.355, 7.646, 17.088], [1.879, 5.294, 16.25], [5.216, 4.561, 15.118], [3.081, 1.152, 18.319], [0.962, 0.821, 15.957], [7.615, 2.095, 13.863], [7.547, 4.483, 18.1], [7.261, 0.466, 14.297], [1.468, 2.281, 20.92], [9.316, 2.152, 14.018], [2.475, 10.018, 16.701], [4.15, 3.154, 16.437], [6.441, 3.951, 19.766], [6.804, 3.056, 14.922], [0.996, 6.475, 18.3], [4.415, 1.69, 17.222], [9.902, 1.581, 17.289], [6.423, 4.245, 16.987]]}, "structure_after_r2SCAN": {"cell_angstrom": [10.5, 10.5, 30.0], "elements": "O O O O O O O O O O Si O O Si O Si O Si Si Si O O Si O Si Si O O O O O O O O O Si Si Si Si O O O O Si Si Si Si O O O O O O Si O Si Si Si O Si Si O O O Si O O O O O O O Hf O O Hf O O O Hf Hf O Hf O Hf Hf Hf Hf O Hf O O Hf O O O Hf Hf Hf O O O O O O O O O O O O Hf Hf O Hf Hf O O O Hf O O Hf O O O O O Hf O O O O O O Hf O O Hf O O O O Hf O O Lu O O O V O Lu O O V V O O O Lu O O O O V Lu O", "tags": "000000101001100110010111001110000001011111110011010100101011101010111111111211222211112211212122112222211112221211221211111121212122122122112222111111111111111111111111", "positions_angstrom": [[5.554, 1.892, 6.444], [6.562, 4.452, 5.936], [10.26, 9.547, 7.881], [0.335, 1.472, 9.0], [4.855, 10.169, 7.809], [3.696, 0.195, 5.468], [9.244, 2.172, 11.339], [0.95, 10.071, 5.555], [1.279, 8.912, 12.775], [6.982, 8.707, 7.909], [5.445, 3.518, 6.738], [2.075, 4.586, 14.262], [4.443, 0.966, 11.909], [2.313, 3.588, 6.372], [0.058, 5.784, 8.147], [3.858, 6.633, 9.825], [10.07, 9.134, 14.79], [0.138, 5.9, 6.532], [1.889, 1.726, 8.604], [2.438, 5.999, 14.878], [4.656, 7.613, 8.714], [2.246, 6.919, 9.585], [0.308, 8.096, 13.808], [7.991, 3.671, 9.738], [2.177, 0.62, 5.928], [10.296, 10.442, 9.21], [9.106, 4.938, 11.788], [3.093, 3.314, 11.924], [7.333, 3.27, 12.489], [8.821, 9.131, 5.851], [3.919, 3.954, 6.28], [5.776, 3.847, 8.328], [0.394, 7.495, 6.183], [2.238, 0.575, 7.536], [6.264, 9.827, 5.668], [5.618, 10.341, 11.641], [7.304, 8.705, 6.296], [3.108, 1.74, 12.452], [0.864, 5.998, 9.582], [9.717, 7.194, 13.025], [8.802, 10.554, 9.798], [6.344, 5.37, 10.488], [4.674, 7.031, 11.215], [2.78, 3.788, 10.39], [7.601, 5.665, 6.378], [6.919, 4.729, 9.132], [8.63, 0.66, 11.291], [1.288, 7.098, 14.607], [7.612, 5.646, 8.001], [3.801, 4.959, 9.83], [9.173, 5.46, 5.932], [9.717, 10.386, 12.242], [2.057, 3.175, 7.919], [10.387, 9.056, 6.339], [0.8, 9.739, 10.275], [5.102, 0.3, 6.324], [6.197, 6.514, 11.678], [5.566, 8.991, 8.674], [1.313, 4.544, 10.23], [0.798, 10.143, 11.847], [8.424, 3.563, 11.287], [7.103, 7.134, 5.841], [5.487, 9.273, 12.815], [1.957, 2.213, 5.506], [9.162, 6.562, 11.649], [1.336, 4.87, 6.022], [5.606, 9.606, 10.175], [7.685, 7.23, 11.386], [6.197, 6.236, 13.278], [10.264, 6.794, 10.48], [2.845, 2.194, 9.834], [7.087, 0.568, 11.679], [3.386, 7.585, 17.53], [9.045, 0.846, 16.826], [10.393, 5.84, 19.944], [1.933, 8.496, 23.173], [8.797, 3.783, 18.631], [5.386, 3.11, 21.014], [8.933, 7.13, 24.649], [10.683, 5.831, 24.278], [5.436, 3.247, 23.176], [5.436, 7.128, 24.646], [10.238, 10.905, 20.715], [10.726, 9.649, 19.37], [1.205, 2.912, 14.788], [7.262, 2.918, 20.158], [7.181, 11.08, 24.275], [7.186, 5.834, 24.276], [4.902, 1.185, 16.348], [5.892, 6.56, 20.217], [7.182, 9.607, 22.884], [10.793, 4.08, 16.244], [1.932, 3.245, 23.178], [8.967, 3.378, 21.157], [1.932, 9.936, 24.698], [8.931, 1.878, 24.653], [3.615, 9.463, 20.442], [10.871, 7.792, 20.098], [10.681, 11.082, 24.276], [3.684, 4.357, 22.892], [10.684, 4.357, 22.89], [8.93, 9.937, 24.696], [5.437, 4.687, 24.703], [1.742, 0.927, 12.008], [2.007, 8.32, 21.066], [1.224, 3.978, 18.644], [10.638, 1.937, 19.637], [5.43, 1.878, 24.648], [10.683, 9.607, 22.886], [3.683, 9.608, 22.886], [5.521, 8.429, 21.028], [8.933, 8.495, 23.171], [0.724, 5.518, 17.616], [2.409, 10.992, 20.694], [5.432, 8.496, 23.172], [3.684, 5.831, 24.278], [5.141, 10.902, 20.578], [1.934, 7.126, 24.647], [8.224, 11.446, 20.294], [7.005, 9.904, 20.474], [3.398, 9.417, 18.488], [3.361, 8.916, 15.939], [10.776, 3.909, 20.395], [7.144, 7.128, 18.851], [8.934, 4.688, 24.703], [6.526, 9.574, 18.559], [10.68, 7.078, 22.691], [8.886, 8.9, 21.017], [8.933, 3.245, 23.178], [5.503, 7.267, 16.595], [1.933, 4.685, 24.706], [3.676, 1.829, 22.692], [8.409, 8.46, 16.951], [3.683, 7.08, 22.692], [10.679, 1.829, 22.693], [3.649, 2.082, 20.547], [5.433, 9.936, 24.699], [7.18, 1.83, 22.692], [8.518, 10.112, 15.532], [6.517, 9.426, 15.76], [1.93, 1.877, 24.65], [7.185, 7.08, 22.688], [7.186, 4.358, 22.889], [3.682, 11.083, 24.276], [3.946, 6.421, 14.539], [2.854, 1.855, 14.053], [4.942, 8.363, 14.557], [6.419, 2.46, 18.37], [4.319, 6.764, 19.149], [9.33, 6.211, 17.549], [6.793, 8.463, 17.256], [2.457, 5.969, 16.546], [5.788, 5.243, 15.223], [3.666, 2.072, 18.474], [1.388, 1.617, 16.352], [8.078, 2.665, 13.99], [8.028, 5.397, 18.29], [7.73, 1.025, 14.277], [2.094, 3.318, 21.097], [9.814, 2.756, 14.059], [3.016, 10.844, 16.807], [4.676, 3.889, 16.496], [6.984, 4.924, 19.929], [7.292, 3.617, 15.09], [1.509, 7.334, 18.44], [5.009, 2.494, 17.384], [10.256, 2.374, 17.565], [7.01, 5.162, 17.062]]}, "run_times": ["melt and quench of 2 cells with the learned potential PET-MAD, 64 runs (168 atoms): 2,407 to 5,410 s each on 4 vCPUs (AMD EPYC, Intel Xeon).", "r²SCAN relaxation, 128 runs (168 atoms): 108 to 1,601 s each on 16 vCPUs (AMD EPYC, Intel Xeon).", "HSE06 single point, 4 runs (168 atoms): 664 to 1,218 s each on 16 vCPUs (AMD EPYC, Intel Xeon)."]}